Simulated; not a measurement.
{"material": "amorphous Zn₆₁Ga₂₃In₁₆ oxide", "family": "amorphous oxide semiconductors", "design": {"base": "Zn", "second": "In", "second_percent": 16, "third": "Ga", "third_percent": 23, "fourth": null, "fourth_percent": 0}, "nominal_atomic_percent": {"Ga": 10.48, "In": 7.29, "O": 54.44, "Zn": 27.79}, "method": "One cell of this glass, which learned potentials quenched from the melt and DFT then relaxed. One cell's values scatter about the glass's. Springs kept the hot anions from pairing. So fast a quench leaves more disorder than a real glass has, and the composition may really crystallise or unmix. VASP then calculated the cells in r²SCAN+rVV10 at one k-point, without spin. A cell counts as relaxed if no force is over 0.15 eV/Å. A learned potential proposes how the ions follow a strain or a field, and directions in which it slides are pinned. That can leave one cell's modulus a fifth too high. The moduli are Voigt's averages, an upper bound. Neighbours are counted within 1.32 times the cation's usual distance to its three nearest anions, and their means are over the cations. The mean bond length averages each kind of bond's median. The formation energy is from the elements' crystals and molecules, whose runs had their own cutoff and k-meshes, with no correction. The electrons' responses are plain r²SCAN's. ε∞ is from our DFT code, by perturbation theory on a 3×3×3 mesh, with the cells as VASP had relaxed them. The ions' part of κ is VASP's, with Born charges from a finite field at one k-point. The spectrum is VASP's, of independent electrons on a 3×3×3 mesh, with the empty bands raised by HSE06's shift. Tauc's line is fitted where α is 30,000 to 200,000 per cm, and no gap is given where it ends well below the cells' lowest transitions. The index is at 633 nm, from our DFT code's ε∞, with that spectrum's dispersion.", "check_against_measurements": {"summary": "Against measurements on dense films and bulk glasses of oxides and oxynitrides, this method's mean error, and its root-mean-square error in a change, were: density 1% low and 5% (45 cases); Young's modulus 18% low and 21% (29 cases); index 1% high and 3% (34 cases); dielectric constant κ 3% low and 37% (76 cases); Tauc gap 13% low and 23% (31 cases, and 1 with no value). Over amorphous materials of all sorts, they were 1% high and 2% for 50 bond lengths, and 1% high and 13% for 53 coordination numbers. No formation energy or thermal conductivity was compared. Those cases had ε∞ from VASP's finite field at one k-point, so the index and κ with our DFT code's ε∞ haven't been compared with measurements.", "properties": {"density": {"bar": "met", "least_change_taken_as_resolved": "12%"}, "Young's modulus": {"bar": "missed, with an error in a change of 21% (23% among films), against a bar of 11% and 64% for predicting no change", "least_change_taken_as_resolved": "26%"}, "refractive index": {"bar": "missed, with an error in a change of 4.1% among films, against a bar of 3.5% and 19% for predicting no change", "least_change_taken_as_resolved": "7%"}, "dielectric constant κ": {"bar": "missed, with an error in a change of 37% (45% among films), against a bar of 15% and 90% for predicting no change", "least_change_taken_as_resolved": "57%"}, "mean bond length": {"bar": "missed, with an error in a change of 2.7% among films, against a bar of 2% and 22% for predicting no change", "least_change_taken_as_resolved": "4%"}, "mean coordination number": {"bar": "missed, with an error in a change of 13% (15% among films), against a bar of 10% and 69% for predicting no change", "least_change_taken_as_resolved": "17%"}}}, "atoms_in_the_cell": {"Ga": 10, "In": 8, "O": 55, "Zn": 28}, "density_g_per_cm3": 5.931, "youngs_modulus_gpa": 101.483, "mean_coordination": 4.63, "mean_bond_length_angstrom": 2.019, "formation_energy_ev_per_atom": -1.695, "static_dielectric_constant": 13.082, "refractive_index": 2.129, "bulk_modulus_gpa": 101.708, "shear_modulus_gpa": 38.046, "electronic_dielectric_constant": 4.276, "hse06_gap_between_levels_at_gamma_ev": 2.353, "failures": [], "structure_from_the_learned_potential": {"cubic_cell_side_angstrom": 10.697, "positions_angstrom": {"Ga": [[3.212, 4.511, 10.014], [8.661, 9.021, 4.356], [5.644, 9.6, 4.58], [0.644, 6.402, 4.589], [3.896, 2.882, 2.164], [0.884, 7.032, 10.406], [5.062, 3.972, 7.02], [7.51, 9.904, 1.434], [1.79, 1.276, 4.03], [4.923, 9.176, 10.165]], "In": [[10.052, 7.254, 7.235], [6.658, 4.275, 0.561], [0.737, 4.156, 2.298], [4.049, 10.11, 2.131], [7.969, 7.121, 9.921], [3.689, 6.657, 4.159], [2.297, 2.492, 7.76], [10.515, 0.371, 6.533]], "O": [[10.22, 6.679, 9.242], [1.394, 2.87, 5.934], [4.914, 5.197, 10.471], [4.409, 10.323, 5.811], [6.083, 5.57, 7.332], [8.179, 4.898, 9.729], [0.959, 5.976, 6.398], [0.362, 2.205, 3.322], [6.706, 3.085, 7.582], [6.827, 6.066, 4.361], [9.008, 1.108, 9.834], [4.69, 8.504, 3.461], [1.894, 7.796, 4.467], [9.752, 9.474, 7.643], [2.508, 6.246, 10.242], [8.672, 9.027, 0.223], [0.167, 2.87, 0.555], [8.32, 3.709, 1.769], [4.144, 7.353, 6.096], [2.123, 10.604, 2.769], [1.457, 10.662, 5.348], [4.709, 6.007, 2.505], [1.133, 0.768, 8.384], [7.408, 6.403, 1.176], [4.226, 2.21, 6.881], [9.134, 5.174, 6.601], [0.047, 5.789, 0.942], [5.871, 10.203, 0.695], [0.574, 3.752, 8.587], [7.01, 8.776, 5.527], [3.556, 4.868, 8.066], [2.041, 8.366, 7.702], [0.773, 8.938, 10.422], [9.692, 7.62, 5.09], [9.486, 2.127, 6.996], [2.664, 3.915, 1.258], [5.628, 3.366, 2.343], [6.343, 2.34, 10.459], [4.067, 10.509, 9.15], [7.438, 8.829, 2.935], [10.1, 9.553, 3.005], [6.623, 2.541, 4.77], [8.224, 0.834, 2.039], [3.3, 2.358, 3.866], [6.913, 0.346, 7.581], [10.045, 5.393, 3.592], [3.137, 2.678, 9.639], [7.994, 7.51, 7.856], [3.595, 1.33, 1.153], [1.967, 5.239, 3.756], [5.885, 7.841, 9.471], [3.638, 8.602, 0.656], [4.443, 4.567, 5.301], [5.508, 0.409, 3.459], [8.948, 0.082, 5.022]], "Zn": [[7.293, 1.714, 8.951], [10.627, 3.979, 6.669], [10.172, 4.693, 9.924], [4.807, 1.611, 4.997], [8.606, 5.77, 4.882], [2.918, 9.058, 6.107], [7.694, 1.896, 6.242], [2.67, 6.515, 7.282], [3.939, 6.696, 0.925], [9.022, 2.196, 0.81], [6.343, 7.151, 2.706], [9.646, 9.976, 9.476], [2.055, 9.79, 8.97], [8.979, 5.568, 1.925], [4.978, 0.409, 7.5], [5.102, 6.243, 8.81], [7.678, 9.326, 7.366], [2.661, 3.935, 5.017], [10.322, 2.109, 8.895], [4.699, 1.463, 10.239], [6.149, 7.01, 6.068], [7.775, 4.695, 7.84], [1.89, 2.087, 0.401], [6.83, 1.871, 2.92], [9.665, 0.893, 3.39], [5.954, 4.351, 4.058], [1.146, 9.332, 3.785], [10.464, 9.199, 1.26]]}}, "structure_relaxed_by_dft": {"cubic_cell_side_angstrom": 10.66, "positions_angstrom": {"Ga": [[3.189, 4.473, 9.973], [8.627, 9.013, 4.351], [5.613, 9.553, 4.566], [0.653, 6.386, 4.569], [3.869, 2.888, 2.149], [0.905, 7.053, 10.356], [5.06, 3.943, 6.978], [7.468, 9.87, 1.409], [1.769, 1.298, 4.063], [4.88, 9.126, 10.122]], "In": [[10.039, 7.241, 7.208], [6.645, 4.272, 0.565], [0.718, 4.148, 2.285], [4.0, 10.068, 2.127], [7.94, 7.087, 9.858], [3.712, 6.609, 4.175], [2.302, 2.495, 7.73], [10.476, 0.391, 6.538]], "O": [[10.171, 6.689, 9.218], [1.385, 2.822, 5.893], [4.899, 5.157, 10.426], [4.364, 10.27, 5.786], [6.079, 5.527, 7.326], [8.169, 4.862, 9.696], [0.963, 5.932, 6.375], [0.35, 2.232, 3.312], [6.687, 3.038, 7.531], [6.795, 6.063, 4.344], [8.991, 1.085, 9.805], [4.667, 8.451, 3.435], [1.923, 7.774, 4.47], [9.72, 9.432, 7.607], [2.515, 6.235, 10.149], [8.632, 8.977, 0.206], [0.157, 2.865, 0.53], [8.315, 3.723, 1.774], [4.149, 7.319, 6.122], [2.092, 10.59, 2.775], [1.441, 10.614, 5.36], [4.694, 5.949, 2.498], [1.126, 0.779, 8.366], [7.368, 6.39, 1.151], [4.206, 2.187, 6.836], [9.108, 5.164, 6.571], [0.074, 5.817, 0.952], [5.819, 10.179, 0.68], [0.609, 3.766, 8.558], [6.997, 8.759, 5.513], [3.527, 4.8, 8.017], [1.969, 8.309, 7.691], [0.768, 8.96, 10.411], [9.685, 7.611, 5.074], [9.454, 2.144, 7.004], [2.634, 3.92, 1.234], [5.614, 3.347, 2.312], [6.352, 2.333, 10.429], [4.027, 10.462, 9.111], [7.412, 8.797, 2.915], [10.059, 9.536, 3.027], [6.608, 2.531, 4.734], [8.2, 0.829, 2.023], [3.291, 2.366, 3.854], [6.873, 0.328, 7.565], [10.01, 5.384, 3.571], [3.139, 2.632, 9.606], [7.957, 7.463, 7.794], [3.569, 1.314, 1.152], [1.968, 5.223, 3.733], [5.863, 7.802, 9.426], [3.594, 8.553, 0.663], [4.432, 4.569, 5.269], [5.476, 0.396, 3.436], [8.894, 0.138, 5.028]], "Zn": [[7.291, 1.702, 8.907], [10.593, 3.967, 6.635], [10.162, 4.694, 9.908], [4.792, 1.602, 4.97], [8.571, 5.764, 4.858], [2.882, 8.995, 6.091], [7.69, 1.847, 6.182], [2.658, 6.47, 7.279], [3.92, 6.642, 0.921], [8.969, 2.198, 0.796], [6.307, 7.137, 2.681], [9.662, 9.932, 9.446], [2.057, 9.77, 8.935], [8.95, 5.602, 1.916], [4.943, 0.395, 7.466], [5.059, 6.212, 8.767], [7.652, 9.293, 7.363], [2.649, 3.931, 5.007], [10.294, 2.135, 8.902], [4.711, 1.442, 10.227], [6.183, 6.997, 6.106], [7.773, 4.63, 7.807], [1.875, 2.054, 0.391], [6.787, 1.848, 2.886], [9.619, 0.928, 3.382], [5.95, 4.34, 4.016], [1.144, 9.303, 3.794], [10.37, 9.151, 1.279]]}}, "run_times": ["r²SCAN response to a field in our DFT code, 4 runs (101 atoms): 27 to 34 s each on one H100."]}